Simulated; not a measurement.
{"formula": "EuAuIn2", "space_group": "Cmcm", "property": "optical response and colour of a metal", "method": {"name": "r²SCAN", "program": "dft", "known_error": "In our tests on 21 metals, its reflectance near 633 nm missed the measured one by 4 percentage points in the median, but by 19 to 28 in copper, TiN and AuAl₂, and in an earlier test by 38 in VN."}, "notes": ["The spectrum is that of independent particles, without local fields or spin–orbit coupling. The free electrons' damping isn't calculated, but taken as 0.1 eV. The transitions between bands are smeared by 0.1 eV, and their lifetimes, which would smooth peaks and dips, are left out.", "A reflectance is a flat surface's at normal incidence, and the colour is that of its mirror reflection in daylight. They and ε are means over polarisations. The film is free-standing and has that mean ε, and the sunlight is AM1.5G. The sphere is far smaller than the wavelength, and a value for a range is a mean over photon energy.", "r²SCAN puts the filled d bands of Au too high, so any transitions from them begin too low, in a true metal by some tenths of an eV. These are the figures of the magnetic order that is given, and can change much with that order. The plasma energy and colour can be far off if the moments are false. r²SCAN misplaces the f levels of Eu, so the transitions from or to them are unreliable.", "The lowest plasmon is taken as the first energy at which ε₁ rises through zero with an ε₂ under 2, or under 5 if that zero is sharp. The strongest peak of energy loss can lie far higher. Over 8 eV ε₁ often grazes zero, so the plasmon can be many eV wide, and another zero could have counted. Its energy hasn't been tested against measurement.", "The remaining notes are on the crystal's structure and ground state.", "r²SCAN puts Eu's filled 4f levels too high, which narrows the gap of a compound of divalent Eu or closes it, and its volume can be 5% too small.", "r²SCAN can choose the wrong magnetic order in a metal."], "caution": "The crystal's structure or ground state is in some doubt; see the notes after the results.", "structure": {"cell": {"a": 4.683, "b": 11.093, "c": 7.542}, "sites": [["Eu", "4c", 0, 0.077, 0.25], ["Au", "4c", 0, 0.7903, 0.25], ["In", "8f", 0, 0.3647, 0.0516]], "relaxed_in": "r²SCAN", "starting_structure": "a measured one from the Crystallography Open Database"}, "values": {"unscreened_plasma_energy_of_free_electrons_eV": 3.6, "least_unscreened_plasma_energy_over_polarisations_eV": 3.21, "polarisation_of_plasmon_and_onset": "along a", "lowest_plasmon_eV": 11.65, "interband_onset_eV": null, "reflectance_percent": {"450 nm": 58, "550 nm": 58, "633 nm": 56, "650 nm": 55}, "permittivity_at_633_nm": {"ε1": 0.35, "ε2": 22}, "interband_ε2": {"0.5 eV": 47, "0.75 eV": 45, "1 eV": 38, "1.25 eV": 28, "1.5 eV": 24, "2 eV": 22, "3 eV": 14, "5 eV": 4.7}, "colour_CIELAB": {"L*": 80, "a*": -1, "b*": -1, "C*": 1}, "sunlight_absorbed_by_an_opaque_piece_percent": 41, "daylight_through_a_10_nm_film_percent": 20, "width_of_hyperbolic_range_eV": 0.0, "absorption_of_a_small_sphere_in_water_um2_per_um3": {"400 to 700 nm": 14, "700 to 1350 nm": 5.3}, "mean_interband_ε2_from_800_to_2500_nm": 36}, "ground_state": {"method": "r²SCAN", "program": "dft", "energy_above_hull_meV_per_atom": 0, "magnetic_order": "ferromagnetic", "kind_of_order_is_decided_in_this_method": false}, "notes_on_the_results": {"notes": ["The free electrons' plasma energy is 3.60 eV (4.1 along a, 3.2 along b and 3.4 along c). The plasmon is given for light polarised along a, where the crystal conducts best. That polarisation's ε₁ first rises through zero at 1.33 eV, but with an ε₂ of 18 that is too damped to count as a plasmon. The lowest zero that is sharp, or has little loss, is the plasmon at 11.65 eV.", "For light polarised along a, the ε₂ of the transitions between bands is already over 1 at 0.3 eV, the lowest energy that is looked at, so no onset is given. A clear window, in which it stays under 1 just above the plasmon, is looked for only where the plasmon lies under 5 eV.", "At 633 nm, by axis, ε is 8.5 + 18i along a, −2.9 + 28i along b and −4.5 + 22i along c. Depending on the polarisation, it reflects 47% along a, 61% along b and 59% along c, a contrast of 14 points.", "The absorption of a small sphere of it in water has no strong, clear peak between 0.5 and 5 eV, but rises to 110 μm² per μm³ by 5 eV. The sphere's plasmon needs ε₁ near −3.5 and a small ε₂.", "From 1.26 eV to 2.47 eV, ε₁ is negative for one polarisation and positive for another, and that is the widest of several such stretches. But to count as hyperbolic it has to be larger in size than ε₂ in both, and no such range is 0.05 eV wide. Within that stretch it comes nearest at 2.19 eV, where ε is 6.0 + 22i along a, −7.2 + 25i along b and −2.5 + 20i along c.", "The remaining notes are on the crystal's structure and ground state.", "The magnetic order is undecided, since the lowest states are too close to rank with confidence.", "Spin–orbit coupling takes the ground state's density of states at the Fermi level from 0.47 to 0.79 per eV per atom. So large a change may come from a sharp peak, and is then unreliable."]}, "run_times": {"this_property": ["r²SCAN single point with independent-particle optics (8 atoms, 540 k-points, 79 empty bands, spin-polarised): 76 min on 16 vCPUs (AMD EPYC)."]}}